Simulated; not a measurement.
{"subject": "Diffusion of Rh along the Σ7 (21-30)[0001] symmetric tilt boundary of Ru (hcp)", "series": ["Solutes and the host's own atoms diffusing along the Σ7 (21-30)[0001] symmetric tilt boundary of Ru (hcp), in which the moving element changes", "Diffusion of Rh along grain boundaries of Ru (hcp), in which the boundary changes", "Diffusion of Rh along the Σ7 (21-30)[0001] symmetric tilt boundary of metals, in which the host changes"], "method": "Plane-wave PAW r²SCAN, at a cutoff of 450 eV, with no spin–orbit coupling, zero-point energy, tunnelling or entropy. The periodic cell has 108 sites and one defect, 8.3 Å from its images. Its size is fixed, as are the atoms at its second boundary, 12.2 Å away. The perfect crystal's cell has 96 sites, and meshes that are about as dense. A learned potential proposed the defect's forms and the hops between them, some of several atoms at once, within about 4.5 Å of the boundary. An optimiser of ours then relaxed on r²SCAN's forces the forms that might be lowest, and the forms and saddles of the lowest routes, aiming at 0.03 eV/Å, on 6 k-points and with a Gaussian smearing of 0.25 eV. Those runs had no spin. It passed by those of the host's hops that the potential, corrected by the case's DFT results, put about 0.3 eV or more under their route's top. Hops in which atoms pass from site to site in a ring round the cell were left out. Each relaxed hop was traced from end to end, in steps that move no atom by more than about 1 Å, so a short one may have no points but its ends and its top. No frequencies were calculated. Each energy is a single point on 39 k-points, with a search for lower electronic states, extrapolated from a smearing of 0.15 eV. There the program solves a few k-points and interpolates to the rest, and the search's trials take a coarser mesh. The other methods are such single points on r²SCAN's deciding structures, on 39 k-points, scaled to their own volume of Ru: PBEsol (360 eV, lengths × 0.9954) and RPBE (360 eV, lengths × 1.0116). Lengths, charges and moments are r²SCAN's. A route is a chain of hops that carries Rh on without end, at least partly along the named direction, and its migration barrier is its highest point over that defect's lowest form. A guest and its vacancy or extra atom travel together, within about half the cell's width, so routes on which they part are left out. Each activation energy counts from the lowest state in its own cell, so where the boundary binds the mover it can have a higher one than the crystal and still carry more. An activation energy adds the cost of forming that defect from the lowest state of Rh in the same cell, with the host's atoms taken from or given to the perfect crystal.", "known_errors": "In random cases without a gap, a second search, twice as hard and on another potential, changed the easiest direction's value by 0.03 eV on average (2% of the mean value), and by over 0.1 eV in 4 of 32, and the other direction's by 0.02 eV on average (1% of the mean value), and by over 0.1 eV in 3 of 32. In tests, mostly of metals' grain boundaries, a new search in a cell of about twice the area changed the easiest direction's value by 0.15 eV on average (8% of the mean value), and by over 0.1 eV in 7 of 12, and the other direction's by 0.13 eV on average (6% of the mean value), and by over 0.1 eV in 3 of 11. One ordered boundary or interface at 0 K isn't a real one, which is more disordered and has many routes.", "lab_check": "This sort missed its lab check, of activation energies in metals. Differences between guests in one metal were off by 0.41 eV, or 148% of their measured size. Differences between metals' self-diffusion were off by 0.50 eV, or 54% of their measured size. Most guests' measurements are of the triple product, which includes segregation, and were compared with the route's top over the guest in the perfect crystal. The median of three of our higher-energy boundaries stood for a polycrystal. Each was taken in its easiest direction, though a real polycrystal needs the harder ones too.", "clean_boundary": {"method": "r²SCAN", "crystal": "hcp", "sigma": 7, "disorientation_deg": 21.79, "energy_J_m2": 1.841, "excess_volume_A": 0.29, "work_of_separation_J_m2": 5.22, "roomiest_hole_radius_A": 2.02, "roomiest_hole_radius_in_the_bulk_A": 1.89, "repeat_in_coincidence_cells": 1, "found_by": "A search of 1,330 trials on interatomic potentials, ranked by the learned PET-MAD, varied the grains' slide, the boundary's number of atoms and its repeat, at the crystal's composition. r²SCAN relaxed the lowest candidates, and this is the lowest of those that ended soundly, or the simplest that ties with it."}, "doubts": ["Some of these results are doubtful; see the notes after them."], "in_the_perfect_crystal": [{"defect": "Rh on a site", "searched": {"PET-MAD": {"starts": 5, "forms": 1}, "r²SCAN": {"forms": 1}}, "forms": [{"form": "A", "Rh": {"neighbours_A": {"Ru": [2.65, 2.65, 2.65, 2.65, 2.65, 2.65, 2.71, 2.71, 2.71, 2.71, 2.71, 2.71]}, "next_atom_beyond_those_A": 3.78, "Voronoi_volume_A3": 13.6, "from_the_nearest_Ru_site_A": 0.0, "Bader_charge_e": -0.23}, "over_the_lowest_form_eV": {"r²SCAN": 0.0}}], "lowest_form_over_the_lowest_state_of_Rh_here_eV": {"r²SCAN": 0.0, "PBEsol": 0.0, "RPBE": 0.0}}, {"defect": "Rh in place of Ru, with one Ru vacancy", "searched": {"PET-MAD": {"starts": 40, "forms": 10, "paths": 33}, "r²SCAN": {"forms": 8, "paths": 3, "further_tops_looked_at": 3}}, "forms": [{"form": "A", "Rh": {"neighbours_A": {"Ru": [2.64, 2.64, 2.65, 2.65, 2.66, 2.66, 2.69, 2.7, 2.72, 2.72, 2.74]}, "next_atom_beyond_those_A": 3.75, "Voronoi_volume_A3": 14.6, "from_the_nearest_Ru_site_A": 0.02, "Bader_charge_e": -0.23}, "emptiest_Ru_site_before_it_was_emptied": {"neighbours_A": {"Ru": [2.64, 2.64, 2.64, 2.64, 2.64, 2.64, 2.7, 2.7, 2.7, 2.7, 2.7, 2.7]}, "next_atom_beyond_those_A": 3.78, "Voronoi_volume_A3": 13.5}, "nearest_atom_to_that_site_now_A": 2.61, "Rh_to_that_A": 2.69, "over_the_lowest_form_eV": {"r²SCAN": 0.0}}, {"form": "B", "Rh": {"neighbours_A": {"Ru": [2.64, 2.64, 2.64, 2.65, 2.65, 2.65, 2.7, 2.7, 2.7, 2.7, 2.7, 2.7]}, "next_atom_beyond_those_A": 3.78, "Voronoi_volume_A3": 13.5, "from_the_nearest_Ru_site_A": 0.0, "Bader_charge_e": -0.23}, "emptiest_Ru_site_before_it_was_emptied": {"neighbours_A": {"Ru": [2.64, 2.64, 2.64, 2.64, 2.64, 2.64, 2.7, 2.7, 2.7, 2.7, 2.7, 2.7]}, "next_atom_beyond_those_A": 3.78, "Voronoi_volume_A3": 13.5}, "nearest_atom_to_that_site_now_A": 2.59, "Rh_to_that_A": 4.26, "over_the_lowest_form_eV": {"r²SCAN": 0.07}}, {"form": "C", "Rh": {"neighbours_A": {"Ru": [2.65, 2.65, 2.65, 2.65, 2.65, 2.66, 2.71, 2.71, 2.71, 2.71, 2.71, 2.71]}, "next_atom_beyond_those_A": 3.78, "Voronoi_volume_A3": 13.6, "from_the_nearest_Ru_site_A": 0.0, "Bader_charge_e": -0.22}, "emptiest_Ru_site_before_it_was_emptied": {"neighbours_A": {"Ru": [2.64, 2.64, 2.64, 2.64, 2.64, 2.64, 2.7, 2.7, 2.7, 2.7, 2.7, 2.7]}, "next_atom_beyond_those_A": 3.78, "Voronoi_volume_A3": 13.5}, "nearest_atom_to_that_site_now_A": 2.61, "Rh_to_that_A": 4.68, "over_the_lowest_form_eV": {"r²SCAN": 0.09}}, {"form": "D", "Rh": {"neighbours_A": {"Ru": [2.65, 2.65, 2.65, 2.65, 2.65, 2.65, 2.7, 2.7, 2.71, 2.71, 2.72, 2.72]}, "next_atom_beyond_those_A": 3.77, "Voronoi_volume_A3": 13.6, "from_the_nearest_Ru_site_A": 0.01, "Bader_charge_e": -0.22}, "emptiest_Ru_site_before_it_was_emptied": {"neighbours_A": {"Ru": [2.64, 2.64, 2.64, 2.64, 2.64, 2.64, 2.7, 2.7, 2.7, 2.7, 2.7, 2.7]}, "next_atom_beyond_those_A": 3.78, "Voronoi_volume_A3": 13.5}, "nearest_atom_to_that_site_now_A": 2.61, "Rh_to_that_A": 4.69, "over_the_lowest_form_eV": {"r²SCAN": 0.11}}], "lowest_form_over_the_lowest_state_of_Rh_here_eV": {"r²SCAN": 2.76, "PBEsol": 2.99, "RPBE": 2.59}, "main_hops": [{"hop": 1, "between_forms": ["A", "A"], "atoms_that_move_A": [["Rh", 2.67]], "Rh_at_the_top": {"neighbours_A": {"Ru": [2.4, 2.46, 2.46, 2.57, 2.8, 2.8, 2.81, 2.81]}, "next_atom_beyond_those_A": 3.47, "Voronoi_volume_A3": 16.8, "Bader_charge_e": -0.12}, "top_over_its_two_ends_eV": {"r²SCAN": [2.26, 2.26]}, "top_over_the_lowest_form_eV": {"r²SCAN": 2.26}}, {"hop": 2, "between_forms": ["A", "A"], "atoms_that_move_A": [["Ru", 2.69]], "Ru_at_the_top": {"neighbours_A": {"Ru": [2.37, 2.44, 2.44, 2.8, 2.8, 2.8, 2.8], "Rh": [2.57]}, "next_atom_beyond_those_A": 3.47, "Voronoi_volume_A3": 16.7, "Bader_charge_e": 0.12}, "top_over_its_two_ends_eV": {"r²SCAN": [2.32, 2.32]}, "top_over_the_lowest_form_eV": {"r²SCAN": 2.32}}, {"hop": 3, "between_forms": ["A", "D"], "atoms_that_move_A": [["Ru", 2.68]], "Ru_at_the_top": {"neighbours_A": {"Ru": [2.39, 2.44, 2.44, 2.55, 2.8, 2.81, 2.82, 2.82]}, "next_atom_beyond_those_A": 3.47, "Voronoi_volume_A3": 16.8, "Bader_charge_e": 0.09}, "top_over_its_two_ends_eV": {"r²SCAN": [2.4, 2.29]}, "top_over_the_lowest_form_eV": {"r²SCAN": 2.4}}], "lowest_route_in_any_direction": {"hops_in_a_repeat": 5, "repeat_A": 2.7, "highest_hop": 3, "migration_barrier_eV": {"r²SCAN": 2.4, "PBEsol": 2.47, "RPBE": 2.2}}}, {"defect": "Rh as an interstitial, or on a site beside an interstitial Ru atom", "not_calculated": "The learned potential put this defect's forms, and any routes that it found, over 1 eV above another's."}], "at_the_boundary": [{"defect": "Rh on a site", "searched": {"PET-MAD": {"starts": 35, "forms": 19}, "r²SCAN": {"forms": 2}}, "forms": [{"form": "A", "Rh": {"height_A": 0.89, "neighbours_A": {"Ru": [2.63, 2.72, 2.75, 2.75, 2.8, 2.8, 2.88, 2.99, 3.01, 3.01, 3.04, 3.04, 3.09]}, "next_atom_beyond_those_A": 3.59, "Voronoi_volume_A3": 16.7, "from_the_nearest_Ru_site_A": 0.1, "Bader_charge_e": -0.18}, "over_the_lowest_form_eV": {"r²SCAN": 0.0}}], "lowest_form_over_the_lowest_state_of_Rh_here_eV": {"r²SCAN": 0.0, "PBEsol": 0.0, "RPBE": 0.0}}, {"defect": "Rh in place of Ru, with one Ru vacancy", "searched": {"PET-MAD": {"starts": 292, "forms": 269, "paths": 760}, "r²SCAN": {"forms": 35, "paths": 28, "further_tops_looked_at": 11}}, "forms": [{"form": "A", "Rh": {"height_A": 0.85, "neighbours_A": {"Ru": [2.66, 2.66, 2.78, 2.78, 2.8, 2.87, 2.89, 2.89, 2.91, 3.03, 3.14, 3.19]}, "next_atom_beyond_those_A": 3.76, "Voronoi_volume_A3": 17.6, "from_the_nearest_Ru_site_A": 0.27, "Bader_charge_e": -0.2}, "emptiest_Ru_site_before_it_was_emptied": {"height_A": 0.61, "neighbours_A": {"Ru": [2.38, 2.41, 2.55, 2.62, 2.62, 2.65, 2.65, 2.69, 2.91, 3.07, 3.07]}, "next_atom_beyond_those_A": 3.51, "Voronoi_volume_A3": 14.0}, "nearest_atom_to_that_site_now_A": 2.11, "Rh_to_that_A": 2.21, "over_the_lowest_form_eV": {"r²SCAN": 0.0}}, {"form": "B", "Rh": {"height_A": 0.87, "neighbours_A": {"Ru": [2.64, 2.72, 2.73, 2.73, 2.74, 2.78, 2.79, 2.89, 2.93, 2.96, 3.04, 3.06]}, "next_atom_beyond_those_A": 3.49, "Voronoi_volume_A3": 16.3, "from_the_nearest_Ru_site_A": 0.13, "Bader_charge_e": -0.21}, "emptiest_Ru_site_before_it_was_emptied": {"height_A": 0.61, "neighbours_A": {"Ru": [2.38, 2.41, 2.55, 2.62, 2.62, 2.65, 2.65, 2.69, 2.91, 3.07, 3.07]}, "next_atom_beyond_those_A": 3.51, "Voronoi_volume_A3": 14.0}, "nearest_atom_to_that_site_now_A": 2.12, "Rh_to_that_A": 3.06, "over_the_lowest_form_eV": {"r²SCAN": 0.04}}, {"form": "C", "Rh": {"height_A": 0.65, "neighbours_A": {"Ru": [2.4, 2.43, 2.5, 2.59, 2.59, 2.62, 2.62, 2.72, 2.85, 3.09, 3.09]}, "next_atom_beyond_those_A": 3.41, "Voronoi_volume_A3": 13.8, "from_the_nearest_Ru_site_A": 0.04, "Bader_charge_e": -0.25}, "emptiest_Ru_site_before_it_was_emptied": {"height_A": 0.61, "neighbours_A": {"Ru": [2.38, 2.41, 2.55, 2.62, 2.62, 2.65, 2.65, 2.69, 2.91, 3.07, 3.07]}, "next_atom_beyond_those_A": 3.51, "Voronoi_volume_A3": 14.0}, "nearest_atom_to_that_site_now_A": 2.11, "Rh_to_that_A": 4.26, "over_the_lowest_form_eV": {"r²SCAN": 0.25}}, {"form": "D", "Rh": {"height_A": 3.11, "neighbours_A": {"Ru": [2.47, 2.59, 2.59, 2.62, 2.62, 2.66, 2.67, 2.68, 2.71, 2.94]}, "next_atom_beyond_those_A": 3.6, "Voronoi_volume_A3": 14.9, "from_the_nearest_Ru_site_A": 0.07, "Bader_charge_e": -0.22}, "emptiest_Ru_site_before_it_was_emptied": {"height_A": 1.77, "neighbours_A": {"Ru": [2.38, 2.56, 2.58, 2.58, 2.59, 2.6, 2.66, 2.66, 2.75, 2.75, 2.88]}, "next_atom_beyond_those_A": 3.57, "Voronoi_volume_A3": 13.3}, "nearest_atom_to_that_site_now_A": 2.09, "Rh_to_that_A": 2.58, "over_the_lowest_form_eV": {"r²SCAN": 0.25}}, {"form": "E", "Rh": {"height_A": 1.76, "neighbours_A": {"Ru": [2.4, 2.54, 2.58, 2.58, 2.6, 2.61, 2.68, 2.68, 2.78, 2.78, 2.83]}, "next_atom_beyond_those_A": 3.53, "Voronoi_volume_A3": 13.4, "from_the_nearest_Ru_site_A": 0.07, "Bader_charge_e": -0.22}, "emptiest_Ru_site_before_it_was_emptied": {"height_A": 0.61, "neighbours_A": {"Ru": [2.38, 2.41, 2.55, 2.62, 2.62, 2.65, 2.65, 2.69, 2.91, 3.07, 3.07]}, "next_atom_beyond_those_A": 3.51, "Voronoi_volume_A3": 14.0}, "nearest_atom_to_that_site_now_A": 2.12, "Rh_to_that_A": 4.87, "over_the_lowest_form_eV": {"r²SCAN": 0.25}}, {"form": "F", "Rh": {"height_A": 0.58, "neighbours_A": {"Ru": [2.39, 2.53, 2.58, 2.58, 2.59, 2.62, 2.67, 2.67, 2.8, 2.81, 2.81]}, "next_atom_beyond_those_A": 3.51, "Voronoi_volume_A3": 13.4, "from_the_nearest_Ru_site_A": 0.03, "Bader_charge_e": -0.23}, "emptiest_Ru_site_before_it_was_emptied": {"height_A": 1.77, "neighbours_A": {"Ru": [2.38, 2.56, 2.58, 2.58, 2.59, 2.6, 2.66, 2.66, 2.75, 2.75, 2.88]}, "next_atom_beyond_those_A": 3.57, "Voronoi_volume_A3": 13.3}, "nearest_atom_to_that_site_now_A": 2.1, "Rh_to_that_A": 4.87, "over_the_lowest_form_eV": {"r²SCAN": 0.34}}, {"form": "G", "Rh": {"height_A": 1.74, "neighbours_A": {"Ru": [2.41, 2.57, 2.57, 2.6, 2.62, 2.62, 2.66, 2.71, 2.76, 2.8, 2.87]}, "next_atom_beyond_those_A": 3.54, "Voronoi_volume_A3": 13.6, "from_the_nearest_Ru_site_A": 0.06, "Bader_charge_e": -0.23}, "emptiest_Ru_site_before_it_was_emptied": {"height_A": 1.97, "neighbours_A": {"Ru": [2.56, 2.6, 2.62, 2.62, 2.63, 2.63, 2.63, 2.65, 2.65, 2.65, 2.9]}, "next_atom_beyond_those_A": 3.69, "Voronoi_volume_A3": 13.7}, "nearest_atom_to_that_site_now_A": 2.4, "Rh_to_that_A": 4.32, "over_the_lowest_form_eV": {"r²SCAN": 1.14}}, {"form": "H", "Rh": {"height_A": 1.84, "neighbours_A": {"Ru": [2.42, 2.49, 2.57, 2.58, 2.59, 2.63, 2.72, 2.77, 2.87, 2.9]}, "next_atom_beyond_those_A": 3.42, "Voronoi_volume_A3": 14.7, "from_the_nearest_Ru_site_A": 0.1, "Bader_charge_e": -0.22}, "emptiest_Ru_site_before_it_was_emptied": {"height_A": 3.13, "neighbours_A": {"Ru": [2.58, 2.58, 2.61, 2.63, 2.63, 2.63, 2.64, 2.64, 2.64, 2.66, 2.79, 3.0]}, "next_atom_beyond_those_A": 3.71, "Voronoi_volume_A3": 13.3}, "nearest_atom_to_that_site_now_A": 2.5, "Rh_to_that_A": 2.5, "over_the_lowest_form_eV": {"r²SCAN": 1.22}}, {"form": "I", "Rh": {"height_A": 0.54, "neighbours_A": {"Ru": [2.42, 2.45, 2.59, 2.65, 2.65, 2.65, 2.65, 2.71, 2.92, 3.0, 3.0]}, "next_atom_beyond_those_A": 3.53, "Voronoi_volume_A3": 14.2, "from_the_nearest_Ru_site_A": 0.07, "Bader_charge_e": -0.24}, "emptiest_Ru_site_before_it_was_emptied": {"height_A": 3.3, "neighbours_A": {"Ru": [2.59, 2.64, 2.64, 2.64, 2.64, 2.67, 2.67, 2.69, 2.69, 2.74, 2.76, 2.76]}, "next_atom_beyond_those_A": 3.63, "Voronoi_volume_A3": 13.6}, "nearest_atom_to_that_site_now_A": 2.44, "Rh_to_that_A": 4.4, "over_the_lowest_form_eV": {"r²SCAN": 1.63}}, {"form": "J", "Rh": {"height_A": 0.68, "neighbours_A": {"Ru": [2.27, 2.38, 2.44, 2.66, 2.67, 2.78, 2.83, 2.85]}, "next_atom_beyond_those_A": 3.29, "Voronoi_volume_A3": 15.6, "from_the_nearest_Ru_site_A": 1.51, "Bader_charge_e": -0.21}, "emptiest_Ru_site_before_it_was_emptied": {"height_A": 0.61, "neighbours_A": {"Ru": [2.38, 2.41, 2.55, 2.62, 2.62, 2.65, 2.65, 2.69, 2.91, 3.07, 3.07]}, "next_atom_beyond_those_A": 3.51, "Voronoi_volume_A3": 14.0}, "nearest_atom_to_that_site_now_A": 2.15, "Rh_to_that_A": 3.48, "host_atoms_well_off_their_sites": 1, "over_the_lowest_form_eV": {"r²SCAN": 1.63}}], "main_hops": [{"hop": 1, "between_forms": ["H", "one that isn't listed"], "atoms_that_move_A": [["Ru", 2.48]], "Ru_at_the_top": {"height_A": 2.48, "neighbours_A": {"Ru": [2.37, 2.42, 2.56, 2.64, 2.67, 2.81], "Rh": [2.62]}, "next_atom_beyond_those_A": 3.06, "Voronoi_volume_A3": 16.0, "Bader_charge_e": 0.05}, "top_over_the_lowest_form_eV": {"r²SCAN": 1.35}}, {"hop": 2, "between_forms": ["H", "D"], "atoms_that_move_A": [["Rh", 2.49]], "Rh_at_the_top": {"height_A": 2.05, "neighbours_A": {"Ru": [2.41, 2.41, 2.53, 2.56, 2.63, 2.83, 2.94, 2.95, 3.0]}, "next_atom_beyond_those_A": 3.11, "Voronoi_volume_A3": 15.7, "Bader_charge_e": -0.22}, "top_over_its_two_ends_eV": {"r²SCAN": [0.18, 1.15]}, "top_over_the_lowest_form_eV": {"r²SCAN": 1.4}}, {"hop": 3, "between_forms": ["one that isn't listed", "one that isn't listed"], "atoms_that_move_A": [["Ru", 2.59], ["Ru", 2.59]], "Ru_at_the_top": {"height_A": 0.72, "neighbours_A": {"Ru": [2.44, 2.45, 2.46, 2.5, 2.59, 2.62, 2.7, 2.87, 2.89, 2.91]}, "next_atom_beyond_those_A": 3.35, "Voronoi_volume_A3": 13.9, "Bader_charge_e": -0.03}, "top_over_the_lowest_form_eV": {"r²SCAN": 1.4}}, {"hop": 4, "between_forms": ["G", "E"], "atoms_that_move_A": [["Ru", 2.6]], "Ru_at_the_top": {"height_A": 1.31, "neighbours_A": {"Ru": [2.36, 2.41, 2.56, 2.59, 2.61, 2.76, 2.89]}, "next_atom_beyond_those_A": 3.11, "Voronoi_volume_A3": 16.0, "Bader_charge_e": 0.03}, "top_over_its_two_ends_eV": {"r²SCAN": [0.31, 1.2]}, "top_over_the_lowest_form_eV": {"r²SCAN": 1.45}}, {"hop": 5, "between_forms": ["J", "C"], "atoms_that_move_A": [["Rh", 1.72], ["Ru", 1.68]], "Rh_at_the_top": {"height_A": 0.66, "neighbours_A": {"Ru": [2.28, 2.33, 2.42, 2.43, 2.48]}, "next_atom_beyond_those_A": 2.76, "Voronoi_volume_A3": 14.2, "Bader_charge_e": -0.27}, "top_over_its_two_ends_eV": {"r²SCAN": [0.64, 2.03]}, "top_over_the_lowest_form_eV": {"r²SCAN": 2.27}}, {"hop": 6, "between_forms": ["F", "I"], "atoms_that_move_A": [["Ru", 2.54], ["Ru", 2.34]], "Ru_at_the_top": {"height_A": 2.82, "neighbours_A": {"Ru": [2.43, 2.43, 2.43, 2.55, 2.55, 2.78, 2.78, 2.97, 2.97]}, "next_atom_beyond_those_A": 3.49, "Voronoi_volume_A3": 15.5, "Bader_charge_e": 0.02}, "top_over_its_two_ends_eV": {"r²SCAN": [2.06, 0.77]}, "top_over_the_lowest_form_eV": {"r²SCAN": 2.4}}], "lowest_route_along_[0001]": {"hops_in_a_repeat": 13, "repeat_A": {"[0001]": 4.26, "[4-510]": 0.0}, "highest_hop": 4, "migration_barrier_eV": {"r²SCAN": 1.45, "PBEsol": 1.47, "RPBE": 1.37}}, "lowest_route_along_[4-510]": {"hops_in_a_repeat": 19, "repeat_A": {"[0001]": 0.0, "[4-510]": 7.15}, "highest_hop": 6, "migration_barrier_eV": {"r²SCAN": 2.4, "PBEsol": 2.54, "RPBE": 2.28}}}, {"defect": "Rh as an interstitial, or on a site beside an interstitial Ru atom", "searched": {"PET-MAD": {"starts": 206, "forms": 111, "paths": 1613}, "r²SCAN": {"forms": 63, "paths": 24, "further_tops_looked_at": 28}}, "forms": [{"form": "A", "Rh": {"height_A": 0.86, "neighbours_A": {"Ru": [2.65, 2.77, 2.79, 2.8, 2.8, 2.8, 2.95, 3.05, 3.06, 3.11, 3.11, 3.11, 3.15]}, "next_atom_beyond_those_A": 3.63, "Voronoi_volume_A3": 17.6, "from_the_nearest_Ru_site_A": 0.13, "Bader_charge_e": -0.17}, "Ru_atom_farthest_off_a_site": {"height_A": 0.48, "neighbours_A": {"Ru": [2.13, 2.47, 2.55, 2.56, 2.58, 2.59, 2.62, 2.63, 2.68]}, "next_atom_beyond_those_A": 3.45, "Voronoi_volume_A3": 13.2, "from_the_nearest_Ru_site_A": 1.48}, "Rh_to_that_A": 4.47, "host_atoms_well_off_their_sites": 1, "over_the_lowest_form_eV": {"r²SCAN": 0.0}}, {"form": "B", "Rh": {"height_A": 0.58, "neighbours_A": {"Ru": [2.67, 2.67, 2.68, 2.69, 2.7, 2.71, 2.73, 2.77, 2.8, 2.83, 2.88, 2.9]}, "next_atom_beyond_those_A": 3.68, "Voronoi_volume_A3": 15.0, "from_the_nearest_Ru_site_A": 0.06, "Bader_charge_e": -0.24}, "Ru_atom_farthest_off_a_site": {"height_A": 0.47, "neighbours_A": {"Ru": [2.14, 2.48, 2.56, 2.56, 2.58, 2.58, 2.62, 2.63, 2.69]}, "next_atom_beyond_those_A": 3.45, "Voronoi_volume_A3": 13.3, "from_the_nearest_Ru_site_A": 1.47}, "Rh_to_that_A": 3.87, "host_atoms_well_off_their_sites": 1, "over_the_lowest_form_eV": {"r²SCAN": 0.06}}, {"form": "C", "Rh": {"height_A": 0.59, "neighbours_A": {"Ru": [2.66, 2.67, 2.68, 2.69, 2.7, 2.71, 2.75, 2.75, 2.82, 2.82, 2.87, 2.92]}, "next_atom_beyond_those_A": 3.71, "Voronoi_volume_A3": 15.0, "from_the_nearest_Ru_site_A": 0.06, "Bader_charge_e": -0.24}, "Ru_atom_farthest_off_a_site": {"height_A": 0.49, "neighbours_A": {"Ru": [2.13, 2.47, 2.56, 2.56, 2.57, 2.59, 2.64, 2.65, 2.72]}, "next_atom_beyond_those_A": 3.47, "Voronoi_volume_A3": 13.3, "from_the_nearest_Ru_site_A": 1.49}, "Rh_to_that_A": 3.86, "host_atoms_well_off_their_sites": 2, "over_the_lowest_form_eV": {"r²SCAN": 0.06}}, {"form": "D", "Rh": {"height_A": 0.59, "neighbours_A": {"Ru": [2.64, 2.67, 2.68, 2.7, 2.72, 2.79, 2.79, 2.83, 2.83, 2.84, 2.85, 2.86, 2.87]}, "next_atom_beyond_those_A": 3.74, "Voronoi_volume_A3": 14.8, "from_the_nearest_Ru_site_A": 0.03, "Bader_charge_e": -0.24}, "Ru_atom_farthest_off_a_site": {"height_A": 0.59, "neighbours_A": {"Ru": [2.23, 2.37, 2.39, 2.51, 2.53]}, "next_atom_beyond_those_A": 2.85, "Voronoi_volume_A3": 14.3, "from_the_nearest_Ru_site_A": 1.22}, "Rh_to_that_A": 2.85, "host_atoms_well_off_their_sites": 2, "over_the_lowest_form_eV": {"r²SCAN": 0.14}}, {"form": "E", "Rh": {"height_A": 2.45, "neighbours_A": {"Ru": [2.55, 2.59, 2.61, 2.62, 2.69, 2.7, 2.72, 2.75, 2.78, 2.79]}, "next_atom_beyond_those_A": 3.27, "Voronoi_volume_A3": 15.2, "from_the_nearest_Ru_site_A": 0.15, "Bader_charge_e": -0.23}, "Ru_atom_farthest_off_a_site": {"height_A": 0.49, "neighbours_A": {"Ru": [2.14, 2.47, 2.56, 2.56, 2.57, 2.59, 2.64, 2.65, 2.71]}, "next_atom_beyond_those_A": 3.47, "Voronoi_volume_A3": 13.3, "from_the_nearest_Ru_site_A": 1.49}, "Rh_to_that_A": 3.82, "host_atoms_well_off_their_sites": 2, "over_the_lowest_form_eV": {"r²SCAN": 0.15}}, {"form": "F", "Rh": {"height_A": 1.81, "neighbours_A": {"Ru": [2.44, 2.58, 2.58, 2.61, 2.63, 2.63, 2.63, 2.66, 2.72, 2.92, 3.09]}, "next_atom_beyond_those_A": 3.47, "Voronoi_volume_A3": 14.1, "from_the_nearest_Ru_site_A": 0.06, "Bader_charge_e": -0.24}, "Ru_atom_farthest_off_a_site": {"height_A": 0.49, "neighbours_A": {"Ru": [2.14, 2.47, 2.55, 2.56, 2.56, 2.59, 2.64, 2.65, 2.71]}, "next_atom_beyond_those_A": 3.47, "Voronoi_volume_A3": 13.3, "from_the_nearest_Ru_site_A": 1.49}, "Rh_to_that_A": 3.47, "host_atoms_well_off_their_sites": 2, "over_the_lowest_form_eV": {"r²SCAN": 0.18}}, {"form": "G", "Rh": {"height_A": 1.68, "neighbours_A": {"Ru": [2.17, 2.47, 2.56, 2.56, 2.56, 2.59, 2.65, 2.65, 2.74]}, "next_atom_beyond_those_A": 3.52, "Voronoi_volume_A3": 13.6, "from_the_nearest_Ru_site_A": 0.69, "Bader_charge_e": -0.22}, "Ru_atom_farthest_off_a_site": {"height_A": 0.5, "neighbours_A": {"Rh": [2.17], "Ru": [2.45, 2.55, 2.55, 2.56, 2.58, 2.62, 2.62, 2.67]}, "next_atom_beyond_those_A": 3.47, "Voronoi_volume_A3": 13.2, "from_the_nearest_Ru_site_A": 1.49}, "Rh_to_that_A": 2.17, "host_atoms_well_off_their_sites": 1, "over_the_lowest_form_eV": {"r²SCAN": 0.29}}], "main_hops": [{"hop": 1, "between_forms": ["E", "one that isn't listed"], "atoms_that_move_A": [["Ru", 2.48], ["Ru", 2.44], ["Ru", 1.55]], "Ru_at_the_top": {"height_A": 0.49, "neighbours_A": {"Ru": [2.33, 2.4, 2.41, 2.55, 2.55, 2.77]}, "next_atom_beyond_those_A": 3.12, "Voronoi_volume_A3": 15.4, "Bader_charge_e": 0.05}, "top_over_the_lowest_form_eV": {"r²SCAN": 0.96}}, {"hop": 2, "between_forms": ["G", "E"], "atoms_that_move_A": [["Ru", 2.46], ["Rh", 2.42], ["Ru", 1.52]], "Rh_at_the_top": {"height_A": 1.78, "neighbours_A": {"Ru": [2.27, 2.44, 2.46, 2.47, 2.53, 2.64, 2.86, 2.92]}, "next_atom_beyond_those_A": 3.09, "Voronoi_volume_A3": 14.2, "Bader_charge_e": -0.22}, "top_over_its_two_ends_eV": {"r²SCAN": [0.7, 0.84]}, "top_over_the_lowest_form_eV": {"r²SCAN": 0.99}}, {"hop": 3, "between_forms": ["B", "B"], "atoms_that_move_A": [["Ru", 2.69], ["Ru", 2.61], ["Ru", 2.6], ["Ru", 1.52]], "Ru_at_the_top": {"height_A": 0.35, "neighbours_A": {"Ru": [2.3, 2.37, 2.41, 2.53, 2.55, 2.61, 2.81, 2.85]}, "next_atom_beyond_those_A": 3.34, "Voronoi_volume_A3": 14.2, "Bader_charge_e": -0.03}, "top_over_its_two_ends_eV": {"r²SCAN": [2.98, 2.98]}, "top_over_the_lowest_form_eV": {"r²SCAN": 3.04}}, {"hop": 4, "between_forms": ["B", "one that isn't listed"], "atoms_that_move_A": [["Ru", 2.81], ["Rh", 2.8], ["Ru", 2.52], ["Ru", 1.29]], "Rh_at_the_top": {"height_A": 0.58, "neighbours_A": {"Ru": [2.31, 2.32, 2.33, 2.66, 2.7, 2.74, 2.74, 2.78, 2.79]}, "next_atom_beyond_those_A": 3.34, "Voronoi_volume_A3": 13.6, "Bader_charge_e": -0.28}, "top_over_the_lowest_form_eV": {"r²SCAN": 3.04}}, {"hop": 5, "between_forms": ["D", "F"], "atoms_that_move_A": [["Rh", 2.9], ["Ru", 2.84], ["Ru", 2.57], ["Ru", 1.59], ["Ru", 1.29]], "Rh_at_the_top": {"height_A": 1.04, "neighbours_A": {"Ru": [2.31, 2.42, 2.47, 2.5, 2.55, 2.58, 2.66, 2.81]}, "next_atom_beyond_those_A": 3.0, "Voronoi_volume_A3": 13.5, "Bader_charge_e": -0.21}, "top_over_its_two_ends_eV": {"r²SCAN": [2.95, 2.9]}, "top_over_the_lowest_form_eV": {"r²SCAN": 3.09}}], "lowest_route_along_[0001]": {"hops_in_a_repeat": 4, "repeat_A": {"[0001]": 4.26, "[4-510]": 0.0}, "highest_hop": 2, "migration_barrier_eV": {"r²SCAN": 0.99, "PBEsol": 1.1, "RPBE": 0.96}}, "lowest_route_along_[4-510]": {"hops_in_a_repeat": 6, "repeat_A": {"[0001]": 4.26, "[4-510]": 7.15}, "highest_hop": 5, "migration_barrier_eV": {"r²SCAN": 3.09, "PBEsol": 3.23, "RPBE": 2.89}}}], "result": {"in the perfect crystal": {"carried_in_r²SCAN_by": "Rh in place of Ru, with one Ru vacancy", "activation_energy_eV": {"r²SCAN": 5.16, "PBEsol": 5.46, "RPBE": 4.8}}, "along [0001]": {"carried_in_r²SCAN_by": "Rh as an interstitial, or on a site beside an interstitial Ru atom", "activation_energy_eV": {"r²SCAN": 2.36, "PBEsol": 2.56, "RPBE": 2.25}}, "along [4-510]": {"carried_in_r²SCAN_by": "Rh in place of Ru, with one Ru vacancy", "activation_energy_eV": {"r²SCAN": 3.61, "PBEsol": 3.84, "RPBE": 3.41}}, "segregation_energy_eV_negative_if_bound": {"r²SCAN": -0.25, "PBEsol": -0.23, "RPBE": -0.25}, "easiest_top_over_the_lowest_state_in_the_perfect_crystal_eV": {"r²SCAN": 2.11, "PBEsol": 2.33, "RPBE": 2.0}, "easiest_direction_less_the_perfect_crystal_eV": {"r²SCAN": -2.8, "PBEsol": -2.9, "RPBE": -2.55}, "agreement": "The methods agree on the sign. In r²SCAN, PBEsol and RPBE the activation energy is lower along the boundary. They span 0.35 eV, or 12% of the largest.", "with_the_segregation_energy_counted": {"about": "That difference plus the segregation energy is the change in the activation energy of the flux of Rh, while it's dilute and in equilibrium with the perfect crystal. A strongly bound one soon fills its sites, and then gains less.", "easiest_direction_less_the_perfect_crystal_eV": {"r²SCAN": -3.05, "PBEsol": -3.13, "RPBE": -2.8}, "agreement": "The methods agree on the sign. In r²SCAN, PBEsol and RPBE that flux has a lower activation energy along the boundary. They span 0.33 eV, or 11% of the largest."}, "log10_rates": {"about": "The common logarithm of (kT/h) exp(−E/kT), per second, with that activation energy as E. The prefactor is assumed, and entropies and correlation are left out, so it may be off by a few powers of ten.", "at_100_C": {"easiest direction": {"r²SCAN": -19.0, "PBEsol": -21.7, "RPBE": -17.5, "spread": 4.2}, "perfect crystal": {"r²SCAN": -56.8, "PBEsol": -60.9, "RPBE": -51.9, "spread": 9.0}}, "at_400_C": {"easiest direction": {"r²SCAN": -4.5, "PBEsol": -6.0, "RPBE": -3.7, "spread": 2.3}, "perfect crystal": {"r²SCAN": -25.5, "PBEsol": -27.7, "RPBE": -22.8, "spread": 4.9}}}}, "structures": {"of": "Rh as an interstitial, or on a site beside an interstitial Ru atom, at the boundary, relaxed in r²SCAN", "cell_A": [[4.2623, 7.1544, 0.0], [-4.2623, 7.1544, 0.0], [0.0, 0.0, 24.4834]], "boundary_at_z_A": 12.24, "symbols": "Ru Ru Ru Ru Ru Ru Ru Ru Ru Ru Ru Ru Ru Ru Ru Ru Ru Ru Ru Ru Ru Ru Ru Ru Ru Ru Ru Ru Ru Ru Ru Ru Ru Ru Ru Ru Ru Ru Ru Ru Ru Ru Ru Ru Ru Ru Ru Ru Ru Ru Ru Ru Ru Ru Ru Ru Ru Ru Ru Ru Ru Ru Ru Ru Ru Ru Ru Ru Ru Ru Ru Ru Ru Ru Ru Ru Ru Ru Ru Ru Ru Ru Ru Ru Ru Ru Ru Ru Ru Ru Ru Ru Ru Ru Ru Ru Ru Ru Ru Ru Ru Ru Ru Ru Ru Ru Ru Ru Rh", "lowest_form_A": [[1.07, 2.71, 0.56], [3.2, 4.31, 0.59], [1.07, 0.13, 0.99], [3.2, 1.68, 1.77], [1.07, 2.33, 22.51], [3.2, 6.45, 23.43], [1.07, 4.99, 23.68], [3.2, 1.66, 23.88], [1.07, 9.87, 0.56], [3.2, 11.46, 0.59], [1.07, 7.28, 0.99], [3.2, 8.84, 1.77], [1.07, 9.48, 22.51], [3.2, 13.6, 23.43], [1.07, 12.14, 23.68], [3.2, 8.81, 23.88], [1.07, 4.82, 2.05], [3.2, 6.3, 2.32], [1.06, 2.24, 3.1], [3.2, 3.79, 3.27], [1.07, 6.85, 3.8], [3.2, 1.22, 4.25], [1.06, 4.3, 4.74], [3.2, 5.84, 5.0], [1.06, 1.74, 5.68], [3.2, 3.27, 5.93], [1.06, 6.35, 6.47], [3.2, 0.73, 6.81], [1.06, 3.8, 7.39], [3.2, 5.33, 7.63], [1.06, 1.25, 8.31], [3.2, 2.78, 8.61], [1.06, 5.86, 9.08], [3.2, 0.25, 9.35], [1.06, 3.28, 10.08], [3.2, 4.81, 10.22], [1.01, 0.76, 10.96], [3.2, 2.26, 11.3], [1.1, 5.39, 11.61], [3.2, 4.4, 12.82], [1.07, 2.8, 12.83], [3.2, 14.08, 13.9], [1.1, 5.43, 14.04], [3.2, 2.31, 14.38], [1.01, 0.82, 14.71], [3.2, 4.89, 15.42], [1.06, 3.36, 15.59], [3.2, 0.32, 16.31], [1.07, 5.92, 16.58], [3.2, 2.85, 17.06], [1.06, 1.32, 17.35], [3.2, 5.42, 18.03], [1.06, 3.88, 18.27], [3.2, 0.81, 18.84], [1.07, 6.43, 19.21], [3.2, 3.36, 19.73], [1.06, 1.83, 19.95], [3.2, 5.91, 20.67], [1.06, 4.38, 20.94], [3.2, 1.31, 21.38], [1.07, 6.96, 21.82], [3.2, 3.9, 22.42], [1.07, 11.97, 2.05], [3.2, 13.46, 2.31], [1.07, 9.4, 3.1], [3.2, 10.95, 3.27], [1.07, 14.01, 3.8], [3.2, 8.37, 4.25], [1.07, 11.46, 4.74], [3.2, 13.0, 4.99], [1.07, 8.9, 5.68], [3.2, 10.43, 5.94], [1.07, 13.51, 6.47], [3.2, 7.87, 6.86], [1.07, 10.95, 7.39], [3.2, 12.48, 7.63], [1.08, 8.4, 8.31], [3.2, 9.91, 8.6], [1.07, 13.01, 9.08], [3.2, 7.35, 9.46], [1.07, 10.44, 10.08], [3.2, 11.94, 10.24], [1.12, 7.91, 10.96], [3.2, 9.4, 11.34], [1.03, 12.54, 11.61], [3.2, 11.56, 12.83], [1.06, 9.95, 12.83], [3.2, 14.02, 11.76], [1.03, 12.59, 14.04], [3.2, 9.5, 14.37], [1.12, 7.98, 14.71], [3.2, 12.02, 15.42], [1.07, 10.51, 15.59], [3.2, 7.43, 16.18], [1.06, 13.08, 16.58], [3.2, 9.99, 17.07], [1.08, 8.47, 17.35], [3.2, 12.57, 18.04], [1.07, 11.04, 18.27], [3.2, 7.95, 18.8], [1.07, 13.59, 19.21], [3.2, 10.51, 19.73], [1.07, 8.98, 19.95], [3.2, 13.06, 20.68], [1.07, 11.54, 20.94], [3.2, 8.46, 21.38], [1.06, 14.11, 21.82], [3.2, 11.05, 22.42], [3.2, 7.03, 13.1]], "top_of_the_easiest_route_A": [[1.07, 2.71, 0.56], [3.2, 4.31, 0.59], [1.07, 0.13, 0.99], [3.2, 1.68, 1.77], [1.07, 2.33, 22.51], [3.2, 6.45, 23.43], [1.07, 4.99, 23.68], [3.2, 1.66, 23.88], [1.07, 9.87, 0.56], [3.2, 11.46, 0.59], [1.07, 7.28, 0.99], [3.2, 8.84, 1.77], [1.07, 9.48, 22.51], [3.2, 13.6, 23.43], [1.07, 12.14, 23.68], [3.2, 8.81, 23.88], [1.07, 4.82, 2.05], [3.2, 6.3, 2.32], [1.07, 2.25, 3.1], [3.2, 3.8, 3.27], [1.07, 6.86, 3.8], [3.2, 1.22, 4.25], [1.06, 4.31, 4.74], [3.2, 5.85, 5.0], [1.06, 1.76, 5.68], [3.2, 3.29, 5.94], [1.06, 6.36, 6.47], [3.2, 0.74, 6.81], [1.06, 3.81, 7.39], [3.2, 5.35, 7.64], [1.05, 1.25, 8.31], [3.2, 2.78, 8.59], [1.07, 5.88, 9.09], [3.18, 0.26, 9.41], [1.06, 3.29, 10.06], [3.2, 4.84, 10.24], [1.04, 0.78, 10.98], [3.17, 2.27, 11.31], [1.08, 5.32, 11.58], [3.14, 4.38, 12.83], [1.03, 2.8, 12.84], [3.12, 6.9, 12.18], [1.08, 5.52, 14.01], [3.2, 2.33, 14.41], [0.25, 0.46, 14.02], [3.15, 4.87, 15.44], [1.04, 3.32, 15.58], [1.08, 5.88, 16.59], [3.16, 2.82, 17.07], [1.07, 1.3, 17.35], [3.2, 5.42, 18.03], [1.06, 3.88, 18.28], [3.2, 0.8, 18.84], [1.07, 6.42, 19.21], [3.2, 3.36, 19.73], [1.06, 1.82, 19.93], [3.2, 5.9, 20.68], [1.07, 4.38, 20.95], [3.2, 1.31, 21.38], [1.07, 6.95, 21.82], [3.2, 3.89, 22.42], [1.07, 11.98, 2.05], [3.2, 13.46, 2.32], [1.07, 9.4, 3.1], [3.2, 10.95, 3.27], [1.06, 14.01, 3.8], [3.2, 8.37, 4.25], [1.06, 11.47, 4.74], [3.2, 13.0, 5.0], [1.07, 8.91, 5.68], [3.2, 10.44, 5.94], [1.06, 13.52, 6.47], [3.2, 7.89, 6.84], [1.06, 10.96, 7.39], [3.2, 12.5, 7.63], [1.07, 8.4, 8.3], [3.19, 9.93, 8.59], [1.06, 13.04, 9.09], [3.2, 7.39, 9.47], [1.06, 10.47, 10.07], [3.18, 11.99, 10.24], [1.11, 7.96, 10.91], [3.19, 9.46, 11.31], [1.02, 12.53, 11.63], [3.19, 11.58, 12.82], [1.03, 9.96, 12.84], [3.35, 14.03, 11.86], [1.0, 12.37, 14.07], [3.1, 9.56, 14.4], [1.05, 7.9, 14.62], [3.21, 12.03, 15.43], [1.02, 10.45, 15.66], [3.18, 7.43, 16.18], [1.05, 13.08, 16.55], [3.21, 9.99, 17.07], [1.1, 8.46, 17.37], [3.19, 12.56, 18.03], [1.07, 11.04, 18.26], [3.2, 7.94, 18.82], [1.07, 13.58, 19.21], [3.2, 10.51, 19.73], [1.07, 8.98, 19.95], [3.2, 13.06, 20.68], [1.07, 11.54, 20.95], [3.2, 8.47, 21.37], [1.07, 14.1, 21.82], [3.2, 11.04, 22.42], [3.3, 0.3, 16.33], [2.65, -0.12, 14.02]]}, "notes_on_the_results": {"doubts": ["For Rh in place of Ru, with one Ru vacancy, at the boundary: in this narrow cell it can travel through its periodic image, by a closed row of displaced atoms or by leaving a part of itself behind, which is no lone defect's route. Such forms, and the hops whose proposed paths do so, were set aside. ", "For Rh as an interstitial, or on a site beside an interstitial Ru atom, at the boundary: in this narrow cell it can travel through its periodic image, by a closed row of displaced atoms or by leaving a part of itself behind, which is no lone defect's route. Such forms, and the hops whose proposed paths do so, were set aside. ", "For Rh as an interstitial, or on a site beside an interstitial Ru atom, at the boundary: its highest hop along [0001] moves 3 atoms at once, by 6.4 Å in all, in a cell only 8.3 Å wide, so its barrier may depend on that width.", "For Rh as an interstitial, or on a site beside an interstitial Ru atom, at the boundary: its highest hop along [4-510] moves 5 atoms at once, by 11.2 Å in all, in a cell only 8.3 Å wide, so its barrier may depend on that width."]}, "run_times": ["search for forms and paths on the learned potential PET-MAD, 46 runs (95 to 109 atoms): 2 to 2,223 s each on 8 vCPUs (AMD EPYC, Intel Xeon).", "search for forms and paths on the learned potential PET-MAD, 5 runs (107 to 109 atoms): 19 to 5,178 s each on 16 vCPUs (AMD EPYC).", "force constants on the learned potential PET-MAD, from which DFT's optimiser starts, 42 runs (107 to 109 atoms): 26 to 272 s each on 8 vCPUs (AMD EPYC, AMD EPYC 9755, Intel Xeon).", "r²SCAN relaxations of forms, paths and saddles in the DFT code, 50 runs (107 to 109 atoms): 11 to 376 s each on one H100.", "r²SCAN single point, with a search for lower electronic states, in the DFT code, 29 runs (107 to 109 atoms): 36 to 51 s each on one H100.", "PBEsol stresses of the perfect crystal, for its lattice, in the DFT code (2 atoms): 13 s on 16 vCPUs (AMD EPYC).", "PBEsol single point, with a search for lower electronic states, in the DFT code, 17 runs (95 to 109 atoms): 238 to 817 s each on 8 vCPUs (AMD EPYC, AMD EPYC 9755, Intel Xeon).", "RPBE stresses of the perfect crystal, for its lattice, in the DFT code (2 atoms): 13 s on 16 vCPUs (AMD EPYC).", "RPBE single point, with a search for lower electronic states, in the DFT code, 17 runs (95 to 109 atoms): 251 to 885 s each on 8 vCPUs (AMD EPYC, AMD EPYC 9755, Intel Xeon).", "r²SCAN single point, with a search for lower electronic states, in the DFT code (108 atoms): 37 s on one H200.", "r²SCAN relaxations of forms, paths and saddles in the DFT code, 9 runs (95 to 96 atoms): 211 to 660 s each on 8 vCPUs (AMD EPYC 9755).", "r²SCAN single point, with a search for lower electronic states, in the DFT code, 9 runs (95 to 96 atoms): 676 to 1,341 s each on 8 vCPUs (AMD EPYC, AMD EPYC 9755)."]}